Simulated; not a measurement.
{"formula": "Ca3Ga2Sn4", "space_group": "C2/m", "property": "orbital make-up of the electronic states", "method": {"name": "r²SCAN, with Löwdin's projections of the states", "program": "our DFT code", "known_error": "In our tests on 61 crystals, our DFT code and VASP agreed within 0.05 eV on a centre and 1 point on a share nine times in ten, but another choice of orbitals often changes a share by 10 to 60% of itself, and typically moves a centre by 0.1 eV, or by 0.3 for an early metal's d and 0.7 for a metal's p."}, "notes": ["Our DFT code projects the states on free atoms' orbitals, made orthogonal by Löwdin's method, and our own script averages over energy, so counts and shares are approximate.", "A shell's centre is the mean energy of the middle 80% of its filled states, over all its element's atoms, and its marks are the means around their 10% and 90% points. Its count includes its share of the bonds, so a formally empty shell has one too.", "Energies are from the Fermi level, and states are counted down to −17 eV. A shell may have gaps between its marks, so its centre is a mean and needn't be a level. Weight in a distant band can pull a mark far out, and the centre too.", "Densities of states are of both spins, and are converged to about 5%, except beside narrow peaks and in dips. Those at the Fermi level are averaged over about 0.1 eV, so beside a steep edge they take in its tail.", "The rest of the states lies in shells that aren't named, such as most elements' outer s, or in no orbital, as between the atoms. Most metals' empty p shells aren't projected on, so their neighbours' counts and shares take in part of that weight.", "The empty d shell of Ca is projected on for the shares, and not for the counts.", "The d shell of Ca is wide enough to take in part of the neighbours' states, so its weight at the Fermi level can be too high.", "These states are calculated without spin–orbit coupling, which would split Sn 5p."], "values": {"filled_shells": {"Ga 4s": {"electrons_per_atom": 1.3, "centre_eV": -6.61, "lower_mark_eV": -9.9, "upper_mark_eV": -2.0}, "Ga 4p": {"electrons_per_atom": 2.2, "centre_eV": -3.8, "lower_mark_eV": -8.5, "upper_mark_eV": -1.1}, "Sn 5s": {"electrons_per_atom": 1.5, "centre_eV": -7.53, "lower_mark_eV": -9.9, "upper_mark_eV": -3.3}, "Sn 5p": {"electrons_per_atom": 3.2, "centre_eV": -2.66, "lower_mark_eV": -6.4, "upper_mark_eV": -0.8}}, "states_at_the_fermi_level_per_eV_per_atom": 0.21, "mean_states_per_eV_per_atom_in_ranges_from_the_fermi_level": {"−1.5 to 0 eV": 0.38, "−0.3 to 0 eV": 0.16, "0 to 0.3 eV": 0.28, "0 to 1.5 eV": 0.46}, "shares_at_the_fermi_level_percent": {"Sn 5p": 38, "Ca 3d": 22, "Ga 4p": 12, "Ga 4s": 10, "Sn 5s": 7, "the rest": 10}, "states_at_the_fermi_level_per_eV_per_atom_of_its_element": {"Ca 3d": 0.14, "Ga 4s": 0.096, "Ga 4p": 0.12, "Sn 5s": 0.034, "Sn 5p": 0.18}}, "structure": {"cell": {"a": 12.475, "b": 4.421, "c": 9.332, "beta": 109.08}, "sites": [["Ca", "2a", 0, 0, 0], ["Ca", "4i", 0.3767, 0, 0.3144], ["Ga", "4i", 0.2921, 0, 0.6474], ["Sn", "4i", 0.0895, 0, 0.384], ["Sn", "4i", 0.3018, 0, 0.9476]], "relaxed_in": "r²SCAN", "starting_structure": "a calculated one from the Alexandria database"}, "ground_state": {"method": "r²SCAN", "program": "our DFT code", "energy_above_hull_meV_per_atom": 76, "magnetic_order": "none"}, "notes_on_the_results": {"notes": ["Within 1.5 eV of the Fermi level the density of states, per eV and atom and averaged over about 0.1 eV, is highest (0.64) at +1.45 eV. Within 1.5 eV of the Fermi level it is lowest (0.14) at −0.20 eV."]}, "run_times": {"this_property": ["Our DFT code, r²SCAN single point with density of states, 2 runs (9 atoms, 324 k-points, 2,048-point k-mesh for the density of states): 52 to 57 s each on 16 vCPUs (AMD EPYC).", "Of these, the runs added for the analysis of the shells (methods run: r²SCAN) used 14 vCPU-minutes.", "Of these, the runs added for the analysis of the Fermi level (methods run: r²SCAN) used 15 vCPU-minutes.", "A calculation may also rest on runs that weren't added for it."]}}